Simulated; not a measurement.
{"formula": "ThNiSi3", "space_group": "Cmmm", "property": "Bader charges", "method": {"name": "r²SCAN, with Bader's analysis of the density", "program": "our DFT code", "known_error": "In our tests on over 100 crystals, our DFT code's and VASP's mean charges of an element differed by 0.01 e in the median, and by about 0.3 e at most, in perchlorates, where our DFT code's match a calculation with all the electrons."}, "notes": ["Sites are numbered by element in the order of the structure's list, and are given only where an element's atoms differ by 0.05 e or more.", "A Bader charge is not an oxidation state: in a salt it's usually smaller, and in an alloy it also counts how the atoms share the space.", "Our own script averages the atoms' charges, and gives any maximum of the density on a bond between two like atoms of a non-metal or metalloid to those atoms.", "Electrons between the atoms, as in an electride, count as an atom's unless the density has a maximum there.", "The values leave out spin–orbit coupling."], "caution": "The crystal's structure or ground state is in some doubt; see the notes after the results.", "values": {"mean_charges_e": {"Th": 1.69, "Ni": -0.8, "Si": -0.3}, "charges_of_unlike_sites_e": {"Si1": -0.03, "Si2": -0.01, "Si3": -0.86}, "mean_basin_volumes_Å3": {"Th": 21.1, "Ni": 14.1, "Si": 17.2}}, "structure": {"cell": {"a": 4.037, "b": 21.112, "c": 4.075}, "sites": [["Th", "4i", 0, 0.1682, 0], ["Ni", "4j", 0, 0.3917, 0.5], ["Si", "4i", 0, 0.4444, 0], ["Si", "4j", 0, 0.0553, 0.5], ["Si", "4j", 0, 0.281, 0.5]], "relaxed_in": "r²SCAN", "starting_structure": "a calculated one from the Alexandria database"}, "ground_state": {"method": "r²SCAN", "program": "our DFT code", "energy_above_hull_meV_per_atom": 36, "magnetic_order": "none"}, "notes_on_the_results": {"notes": ["The remaining notes are on the crystal's structure and ground state.", "Learned potentials relaxed some other structures of this formula and put them higher, and DFT didn't calculate them, so one may still be lower."]}, "run_times": {"this_property": ["Our DFT code, r²SCAN single point with Bader charges (10 atoms, 560 k-points): 47 s on 4 vCPUs (Intel Xeon)."]}}